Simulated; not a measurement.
{"series": "The resistance that guests add to the (11-23)[1-100] symmetric tilt boundary of Ru (hcp)", "what_changes": "the guest", "about": "These values are gathered from the members' own records, and the series may have further members that aren't given here. A pair of members is compared in the methods that have both. The methods disagree on it if two put it in opposite orders, each by more than any stated margin, and it's otherwise too close to tell if one is within that margin. Signs are counted likewise. A percentage is null where the mean size is within the margin. Agreement between methods doesn't show that they're right.", "quantities": [{"quantity": "the added specific resistance at 1.21 guests per nm², in fΩ m²", "methods_and_checks": [{"for": ["Ag", "Al", "B", "C", "Cl", "Cu", "F", "H", "Mg", "Mo", "N", "Ni", "O", "P", "S", "Si", "Sn", "Ta", "Ti", "W", "Zn"], "about": "Landauer transmission from plane-wave DFT, in r²SCAN, PBEsol and LAK (the meta-GGA of Lebeda, Aschebrock and Kümmel), across one flat, ordered boundary that r²SCAN relaxed from potentials' proposals. The resistance leaves out the perfect crystals' ballistic one. We found no usable measurement of what a known amount of an impurity adds to a boundary's resistance. On elemental metals' clean boundaries this method missed its lab check, as in earlier studies, since real polycrystals resisted up to several times as much. The guests are an ordered array, relaxed from the lowest site that a dilute search found."}, {"for": ["Co", "Mn"], "about": "The resistance leaves out the perfect crystals' ballistic one. We found no usable measurement of what a known amount of an impurity adds to a boundary's resistance. On elemental metals' clean boundaries this method missed its lab check, as in earlier studies, since real polycrystals resisted up to several times as much. The guests are an ordered array, relaxed from the lowest site that a dilute search found."}], "members": [{"member": "Ag", "note": "The clean boundary has 0.649 fΩ m² in r²SCAN. In r²SCAN and PBEsol and LAK this cell or the clean one lacks the second, refined self-consistent run, so their difference is less sure. In the transmission's longer slab r²SCAN leaves a force of 0.12 eV/Å on a relaxed atom.", "r²SCAN": 0.019, "PBEsol": 0.02, "LAK": 0.02}, {"member": "Al", "note": "The clean boundary has 0.649 fΩ m² in r²SCAN. In r²SCAN and PBEsol and LAK this cell or the clean one lacks the second, refined self-consistent run, so their difference is less sure. In the transmission's longer slab r²SCAN leaves a force of 0.12 eV/Å on a relaxed atom.", "r²SCAN": -0.009, "PBEsol": -0.006, "LAK": -0.011}, {"member": "B", "note": "The clean boundary has 0.649 fΩ m² in r²SCAN. In r²SCAN and PBEsol and LAK this cell or the clean one lacks the second, refined self-consistent run, so their difference is less sure. In the transmission's longer slab r²SCAN leaves a force of 0.12 eV/Å on a relaxed atom.", "r²SCAN": 0.009, "PBEsol": 0.01, "LAK": 0.007}, {"member": "C", "note": "The clean boundary has 0.649 fΩ m² in r²SCAN. In r²SCAN and PBEsol and LAK this cell or the clean one lacks the second, refined self-consistent run, so their difference is less sure. In the transmission's longer slab r²SCAN leaves a force of 0.13 eV/Å on a relaxed atom.", "r²SCAN": -0.034, "PBEsol": -0.032, "LAK": -0.035}, {"member": "Cl", "note": "The clean boundary has 0.649 fΩ m² in r²SCAN. In r²SCAN and PBEsol and LAK this cell or the clean one lacks the second, refined self-consistent run, so their difference is less sure. In the transmission's longer slab r²SCAN leaves a force of 0.13 eV/Å on a relaxed atom.", "r²SCAN": 0.028, "PBEsol": 0.027, "LAK": 0.031}, {"member": "Co", "r²SCAN": 0.009, "PBEsol": -0.011, "LDA": -0.017}, {"member": "Cu", "note": "The clean boundary has 0.649 fΩ m² in r²SCAN. In r²SCAN and PBEsol and LAK this cell or the clean one lacks the second, refined self-consistent run, so their difference is less sure. In the transmission's longer slab r²SCAN leaves a force of 0.12 eV/Å on a relaxed atom.", "r²SCAN": -0.001, "PBEsol": 0.0, "LAK": -0.002}, {"member": "F", "note": "The clean boundary has 0.649 fΩ m² in r²SCAN. In r²SCAN and PBEsol and LAK this cell or the clean one lacks the second, refined self-consistent run, so their difference is less sure. In the transmission's longer slab r²SCAN leaves a force of 0.13 eV/Å on a relaxed atom.", "r²SCAN": 0.05, "PBEsol": 0.049, "LAK": 0.052}, {"member": "H", "note": "The clean boundary has 0.649 fΩ m² in r²SCAN. In r²SCAN and PBEsol and LAK this cell or the clean one lacks the second, refined self-consistent run, so their difference is less sure. In the transmission's longer slab r²SCAN leaves a force of 0.12 eV/Å on a relaxed atom.", "r²SCAN": -0.006, "PBEsol": -0.006, "LAK": -0.006}, {"member": "Mg", "note": "The clean boundary has 0.649 fΩ m² in r²SCAN. In r²SCAN and PBEsol and LAK this cell or the clean one lacks the second, refined self-consistent run, so their difference is less sure. In the transmission's longer slab r²SCAN leaves a force of 0.12 eV/Å on a relaxed atom.", "r²SCAN": 0.016, "PBEsol": 0.019, "LAK": 0.013}, {"member": "Mn", "r²SCAN": 0.003, "PBEsol": 0.001, "LDA": -0.001}, {"member": "Mo", "note": "The clean boundary has 0.649 fΩ m² in r²SCAN. In r²SCAN and PBEsol and LAK this cell or the clean one lacks the second, refined self-consistent run, so their difference is less sure. In the transmission's longer slab r²SCAN leaves a force of 0.12 eV/Å on a relaxed atom.", "r²SCAN": -0.005, "PBEsol": -0.003, "LAK": -0.006}, {"member": "N", "note": "The clean boundary has 0.649 fΩ m² in r²SCAN. In r²SCAN and PBEsol and LAK this cell or the clean one lacks the second, refined self-consistent run, so their difference is less sure. In the transmission's longer slab r²SCAN leaves a force of 0.14 eV/Å on a relaxed atom.", "r²SCAN": -0.047, "PBEsol": -0.045, "LAK": -0.048}, {"member": "Ni", "note": "The clean boundary has 0.649 fΩ m² in r²SCAN. In r²SCAN and PBEsol and LAK this cell or the clean one lacks the second, refined self-consistent run, so their difference is less sure. In the transmission's longer slab r²SCAN leaves a force of 0.13 eV/Å on a relaxed atom.", "r²SCAN": -0.009, "PBEsol": -0.008, "LAK": -0.011}, {"member": "O", "note": "The clean boundary has 0.649 fΩ m² in r²SCAN. In r²SCAN and PBEsol and LAK this cell or the clean one lacks the second, refined self-consistent run, so their difference is less sure. In the transmission's longer slab r²SCAN leaves a force of 0.13 eV/Å on a relaxed atom.", "r²SCAN": -0.032, "PBEsol": -0.03, "LAK": -0.034}, {"member": "P", "note": "The clean boundary has 0.649 fΩ m² in r²SCAN. In r²SCAN and PBEsol and LAK this cell or the clean one lacks the second, refined self-consistent run, so their difference is less sure. In the transmission's longer slab r²SCAN leaves a force of 0.13 eV/Å on a relaxed atom.", "r²SCAN": 0.029, "PBEsol": 0.031, "LAK": 0.029}, {"member": "S", "note": "The clean boundary has 0.649 fΩ m² in r²SCAN. In r²SCAN and PBEsol and LAK this cell or the clean one lacks the second, refined self-consistent run, so their difference is less sure. In the transmission's longer slab r²SCAN leaves a force of 0.13 eV/Å on a relaxed atom.", "r²SCAN": 0.028, "PBEsol": 0.03, "LAK": 0.027}, {"member": "Si", "note": "The clean boundary has 0.649 fΩ m² in r²SCAN. In r²SCAN and PBEsol and LAK this cell or the clean one lacks the second, refined self-consistent run, so their difference is less sure. In the transmission's longer slab r²SCAN leaves a force of 0.13 eV/Å on a relaxed atom.", "r²SCAN": 0.021, "PBEsol": 0.022, "LAK": 0.022}, {"member": "Sn", "note": "The clean boundary has 0.649 fΩ m² in r²SCAN. In r²SCAN and PBEsol and LAK this cell or the clean one lacks the second, refined self-consistent run, so their difference is less sure. In the transmission's longer slab r²SCAN leaves a force of 0.12 eV/Å on a relaxed atom.", "r²SCAN": 0.001, "PBEsol": 0.003, "LAK": 0.0}, {"member": "Ta", "note": "The clean boundary has 0.649 fΩ m² in r²SCAN. In r²SCAN and PBEsol and LAK this cell or the clean one lacks the second, refined self-consistent run, so their difference is less sure. In the transmission's longer slab r²SCAN leaves a force of 0.13 eV/Å on a relaxed atom.", "r²SCAN": 0.006, "PBEsol": 0.007, "LAK": 0.004}, {"member": "Ti", "note": "The clean boundary has 0.649 fΩ m² in r²SCAN. In r²SCAN and PBEsol and LAK this cell or the clean one lacks the second, refined self-consistent run, so their difference is less sure. In the transmission's longer slab r²SCAN leaves a force of 0.12 eV/Å on a relaxed atom.", "r²SCAN": 0.004, "PBEsol": 0.006, "LAK": 0.002}, {"member": "W", "note": "The clean boundary has 0.649 fΩ m² in r²SCAN. In r²SCAN and PBEsol and LAK this cell or the clean one lacks the second, refined self-consistent run, so their difference is less sure. In the transmission's longer slab r²SCAN leaves a force of 0.12 eV/Å on a relaxed atom.", "r²SCAN": -0.005, "PBEsol": -0.003, "LAK": -0.006}, {"member": "Zn", "note": "The clean boundary has 0.649 fΩ m² in r²SCAN. In r²SCAN and PBEsol and LAK this cell or the clean one lacks the second, refined self-consistent run, so their difference is less sure. In the transmission's longer slab r²SCAN leaves a force of 0.12 eV/Å on a relaxed atom.", "r²SCAN": -0.002, "PBEsol": 0.0, "LAK": -0.003}], "agreement": {"margin": 0.019, "PBEsol against r²SCAN": {"on_each_member's_sign": {"agree": 8, "disagree": 0, "too_close_to_tell": 15}, "on_each_pair's_order": {"agree": 130, "disagree": 0, "too_close_to_tell": 123}, "mean_difference": 0.000348, "mean_absolute_difference_as_percent_of_the_mean_size": null, "mean_absolute_difference_in_changes_between_members_as_percent_of_their_mean_size": 12.5}, "LAK against r²SCAN": {"on_each_member's_sign": {"agree": 8, "disagree": 0, "too_close_to_tell": 13}, "on_each_pair's_order": {"agree": 119, "disagree": 0, "too_close_to_tell": 91}, "mean_difference": -0.000762, "mean_absolute_difference_as_percent_of_the_mean_size": null, "mean_absolute_difference_in_changes_between_members_as_percent_of_their_mean_size": 6.1}, "LDA against r²SCAN": {"on_each_member's_sign": {"agree": 0, "disagree": 0, "too_close_to_tell": 2}, "on_each_pair's_order": {"agree": 0, "disagree": 0, "too_close_to_tell": 1}, "mean_difference": -0.015, "mean_absolute_difference_as_percent_of_the_mean_size": null, "mean_absolute_difference_in_changes_between_members_as_percent_of_their_mean_size": null}}}, {"quantity": "the added specific resistance at 3.63 guests per nm², in fΩ m²", "methods_and_checks": [{"for": ["Ag", "Al", "B", "C", "Cl", "Cu", "F", "H", "Mg", "Mo", "N", "Ni", "O", "P", "S", "Si", "Sn", "Ta", "Ti", "W", "Zn"], "about": "Landauer transmission from plane-wave DFT, in r²SCAN, PBEsol and LAK (the meta-GGA of Lebeda, Aschebrock and Kümmel), across one flat, ordered boundary that r²SCAN relaxed from potentials' proposals. The resistance leaves out the perfect crystals' ballistic one. We found no usable measurement of what a known amount of an impurity adds to a boundary's resistance. On elemental metals' clean boundaries this method missed its lab check, as in earlier studies, since real polycrystals resisted up to several times as much. The guests are an ordered array, relaxed from the lowest site that a dilute search found."}, {"for": ["Co", "Mn"], "about": "The resistance leaves out the perfect crystals' ballistic one. We found no usable measurement of what a known amount of an impurity adds to a boundary's resistance. On elemental metals' clean boundaries this method missed its lab check, as in earlier studies, since real polycrystals resisted up to several times as much. The guests are an ordered array, relaxed from the lowest site that a dilute search found."}], "members": [{"member": "Ag", "note": "The clean boundary has 0.649 fΩ m² in r²SCAN. In r²SCAN and PBEsol and LAK this cell or the clean one lacks the second, refined self-consistent run, so their difference is less sure. In the transmission's longer slab r²SCAN leaves a force of 0.12 eV/Å on a relaxed atom.", "r²SCAN": 0.028, "PBEsol": 0.028, "LAK": 0.031}, {"member": "Al", "note": "The clean boundary has 0.649 fΩ m² in r²SCAN. In r²SCAN and PBEsol and LAK this cell or the clean one lacks the second, refined self-consistent run, so their difference is less sure. In the transmission's longer slab r²SCAN leaves a force of 0.13 eV/Å on a relaxed atom.", "r²SCAN": 0.016, "PBEsol": 0.012, "LAK": 0.023}, {"member": "B", "note": "The clean boundary has 0.649 fΩ m² in r²SCAN. In r²SCAN and PBEsol and LAK this cell or the clean one lacks the second, refined self-consistent run, so their difference is less sure. In the transmission's longer slab r²SCAN leaves a force of 0.12 eV/Å on a relaxed atom.", "r²SCAN": 0.033, "PBEsol": 0.031, "LAK": 0.034}, {"member": "C", "note": "The clean boundary has 0.649 fΩ m² in r²SCAN. In r²SCAN and PBEsol and LAK this cell or the clean one lacks the second, refined self-consistent run, so their difference is less sure. In the transmission's longer slab r²SCAN leaves a force of 0.14 eV/Å on a relaxed atom.", "r²SCAN": -0.04, "PBEsol": -0.04, "LAK": -0.04}, {"member": "Cl", "note": "The clean boundary has 0.649 fΩ m² in r²SCAN. From its start at the searched site the grains slid by 0.5 Å, and neighbours' distances changed by up to 0.4 Å. So the boundary has changed its form, and the added resistance includes that. In r²SCAN and PBEsol and LAK this cell or the clean one lacks the second, refined self-consistent run, so their difference is less sure. In the transmission's longer slab r²SCAN leaves a force of 0.12 eV/Å on a relaxed atom.", "r²SCAN": 0.151, "PBEsol": 0.152, "LAK": 0.15}, {"member": "Co", "r²SCAN": -0.015, "PBEsol": -0.018, "LDA": -0.02}, {"member": "Cu", "note": "The clean boundary has 0.649 fΩ m² in r²SCAN. In r²SCAN and PBEsol and LAK this cell or the clean one lacks the second, refined self-consistent run, so their difference is less sure. In the transmission's longer slab r²SCAN leaves a force of 0.12 eV/Å on a relaxed atom.", "r²SCAN": -0.018, "PBEsol": -0.02, "LAK": -0.014}, {"member": "F", "note": "The clean boundary has 0.649 fΩ m² in r²SCAN. From its start at the searched site the grains slid by 0.7 Å, and neighbours' distances changed by up to 0.7 Å. So the boundary has changed its form, and the added resistance includes that. In r²SCAN and PBEsol and LAK this cell or the clean one lacks the second, refined self-consistent run, so their difference is less sure. In the transmission's longer slab r²SCAN leaves a force of 0.13 eV/Å on a relaxed atom.", "r²SCAN": 0.165, "PBEsol": 0.162, "LAK": 0.167}, {"member": "H", "note": "The clean boundary has 0.649 fΩ m² in r²SCAN. From its start at the searched site the grains slid by 0.4 Å, and neighbours' distances changed by up to 0.4 Å. So the boundary has changed its form, and the added resistance includes that. In r²SCAN and PBEsol and LAK this cell or the clean one lacks the second, refined self-consistent run, so their difference is less sure. In the transmission's longer slab r²SCAN leaves a force of 0.13 eV/Å on a relaxed atom.", "r²SCAN": -0.051, "PBEsol": -0.05, "LAK": -0.053}, {"member": "Mg", "note": "The clean boundary has 0.649 fΩ m² in r²SCAN. In r²SCAN and PBEsol and LAK this cell or the clean one lacks the second, refined self-consistent run, so their difference is less sure. In the transmission's longer slab r²SCAN leaves a force of 0.12 eV/Å on a relaxed atom.", "r²SCAN": 0.067, "PBEsol": 0.064, "LAK": 0.076}, {"member": "Mn", "r²SCAN": -0.001, "PBEsol": -0.02, "LDA": -0.02}, {"member": "Mo", "note": "The clean boundary has 0.649 fΩ m² in r²SCAN. In r²SCAN and PBEsol and LAK this cell or the clean one lacks the second, refined self-consistent run, so their difference is less sure. In the transmission's longer slab r²SCAN leaves a force of 0.12 eV/Å on a relaxed atom.", "r²SCAN": 0.013, "PBEsol": 0.013, "LAK": 0.013}, {"member": "N", "note": "The clean boundary has 0.649 fΩ m² in r²SCAN. In r²SCAN and PBEsol and LAK this cell or the clean one lacks the second, refined self-consistent run, so their difference is less sure. In the transmission's longer slab r²SCAN leaves a force of 0.14 eV/Å on a relaxed atom.", "r²SCAN": -0.017, "PBEsol": -0.015, "LAK": -0.02}, {"member": "Ni", "note": "The clean boundary has 0.649 fΩ m² in r²SCAN. From its start at the searched site the grains slid by 0.6 Å, and neighbours' distances changed by up to 0.7 Å. So the boundary has changed its form, and the added resistance includes that. In r²SCAN and PBEsol and LAK this cell or the clean one lacks the second, refined self-consistent run, so their difference is less sure. In the transmission's longer slab r²SCAN leaves a force of 0.13 eV/Å on a relaxed atom.", "r²SCAN": -0.03, "PBEsol": -0.026, "LAK": -0.034}, {"member": "O", "note": "The clean boundary has 0.649 fΩ m² in r²SCAN. In r²SCAN and PBEsol and LAK this cell or the clean one lacks the second, refined self-consistent run, so their difference is less sure. In the transmission's longer slab r²SCAN leaves a force of 0.14 eV/Å on a relaxed atom.", "r²SCAN": 0.038, "PBEsol": 0.039, "LAK": 0.037}, {"member": "P", "note": "The clean boundary has 0.649 fΩ m² in r²SCAN. From its start at the searched site the grains slid by 0.7 Å, and neighbours' distances changed by up to 0.5 Å. So the boundary has changed its form, and the added resistance includes that. In r²SCAN and PBEsol and LAK this cell or the clean one lacks the second, refined self-consistent run, so their difference is less sure. In the transmission's longer slab r²SCAN leaves a force of 0.12 eV/Å on a relaxed atom.", "r²SCAN": 0.21, "PBEsol": 0.214, "LAK": 0.209}, {"member": "S", "note": "The clean boundary has 0.649 fΩ m² in r²SCAN. From its start at the searched site the grains slid by 0.8 Å, and neighbours' distances changed by up to 0.6 Å. So the boundary has changed its form, and the added resistance includes that. In r²SCAN and PBEsol and LAK this cell or the clean one lacks the second, refined self-consistent run, so their difference is less sure. In the transmission's longer slab r²SCAN leaves a force of 0.13 eV/Å on a relaxed atom.", "r²SCAN": 0.228, "PBEsol": 0.233, "LAK": 0.226}, {"member": "Si", "note": "The clean boundary has 0.649 fΩ m² in r²SCAN. From its start at the searched site the grains slid by 0.6 Å, and neighbours' distances changed by up to 0.5 Å. So the boundary has changed its form, and the added resistance includes that. In r²SCAN and PBEsol and LAK this cell or the clean one lacks the second, refined self-consistent run, so their difference is less sure. In the transmission's longer slab r²SCAN leaves a force of 0.13 eV/Å on a relaxed atom.", "r²SCAN": 0.169, "PBEsol": 0.172, "LAK": 0.168}, {"member": "Sn", "note": "The clean boundary has 0.649 fΩ m² in r²SCAN. In r²SCAN and PBEsol and LAK this cell or the clean one lacks the second, refined self-consistent run, so their difference is less sure. In the transmission's longer slab r²SCAN leaves a force of 0.13 eV/Å on a relaxed atom.", "r²SCAN": 0.045, "PBEsol": 0.04, "LAK": 0.053}, {"member": "Ta", "note": "The clean boundary has 0.649 fΩ m² in r²SCAN. In r²SCAN and PBEsol and LAK this cell or the clean one lacks the second, refined self-consistent run, so their difference is less sure. In the transmission's longer slab r²SCAN leaves a force of 0.12 eV/Å on a relaxed atom.", "r²SCAN": 0.038, "PBEsol": 0.037, "LAK": 0.043}, {"member": "Ti", "note": "The clean boundary has 0.649 fΩ m² in r²SCAN. In r²SCAN and PBEsol and LAK this cell or the clean one lacks the second, refined self-consistent run, so their difference is less sure. In the transmission's longer slab r²SCAN leaves a force of 0.11 eV/Å on a relaxed atom.", "r²SCAN": 0.002, "PBEsol": 0.003, "LAK": 0.007}, {"member": "W", "note": "The clean boundary has 0.649 fΩ m² in r²SCAN. In r²SCAN and PBEsol and LAK this cell or the clean one lacks the second, refined self-consistent run, so their difference is less sure. In the transmission's longer slab r²SCAN leaves a force of 0.13 eV/Å on a relaxed atom.", "r²SCAN": 0.024, "PBEsol": 0.023, "LAK": 0.026}, {"member": "Zn", "note": "The clean boundary has 0.649 fΩ m² in r²SCAN. In r²SCAN and PBEsol and LAK this cell or the clean one lacks the second, refined self-consistent run, so their difference is less sure. In the transmission's longer slab r²SCAN leaves a force of 0.12 eV/Å on a relaxed atom.", "r²SCAN": 0.013, "PBEsol": 0.01, "LAK": 0.021}], "agreement": {"margin": 0.019, "PBEsol against r²SCAN": {"on_each_member's_sign": {"agree": 15, "disagree": 0, "too_close_to_tell": 8}, "on_each_pair's_order": {"agree": 202, "disagree": 0, "too_close_to_tell": 51}, "mean_difference": -0.00104, "mean_absolute_difference_as_percent_of_the_mean_size": 4.8, "mean_absolute_difference_in_changes_between_members_as_percent_of_their_mean_size": 5.2}, "LAK against r²SCAN": {"on_each_member's_sign": {"agree": 15, "disagree": 0, "too_close_to_tell": 6}, "on_each_pair's_order": {"agree": 168, "disagree": 0, "too_close_to_tell": 42}, "mean_difference": 0.00186, "mean_absolute_difference_as_percent_of_the_mean_size": 4.9, "mean_absolute_difference_in_changes_between_members_as_percent_of_their_mean_size": 5.0}, "LDA against r²SCAN": {"on_each_member's_sign": {"agree": 0, "disagree": 0, "too_close_to_tell": 2}, "on_each_pair's_order": {"agree": 0, "disagree": 0, "too_close_to_tell": 1}, "mean_difference": -0.012, "mean_absolute_difference_as_percent_of_the_mean_size": null, "mean_absolute_difference_in_changes_between_members_as_percent_of_their_mean_size": null}}}]}